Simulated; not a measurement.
{"formula": "Rb6Br2Cl3F", "space_group": "C2/m", "property": "spin–orbit splittings at the band edges", "method": {"name": "r²SCAN with spin–orbit coupling", "program": "dft", "known_error": "In our tests on 11 semiconductors with no atom heavier than tellurium, r²SCAN's split-off energies were typically 5% under the measured ones (in Carrier and Wei, arXiv:cond-mat/0403409), while its gaps are usually too narrow, and its spin splittings have had only one test against measurement (Sakano et al., arXiv:1205.3005)."}, "notes": ["The bands, and so the gap, were made self-consistent with spin–orbit coupling, with no atom moved.", "The crystal has an inversion, which with time reversal keeps every level twofold, so no band's spins are split.", "The remaining notes are on the crystal's structure and ground state.", "The gap of a halide in r²SCAN+rVV10 is typically 25 to 35% too narrow, by our tests."], "values": {"r²SCAN_gap_without_the_coupling_eV": 5.13, "r²SCAN_gap_with_the_coupling_eV": 5.02, "valence_top_at": "Γ", "conduction_bottom_at": "Γ", "valence_spin_splitting_meV": 0, "valence_spin_splitting_coefficient_α_eV_Å": 0, "conduction_spin_splitting_meV": 0, "conduction_spin_splitting_coefficient_α_eV_Å": 0}, "structure": {"cell": {"a": 20.017, "b": 4.598, "c": 9.263, "beta": 103.3}, "sites": [["Rb", "4i", 0.1532, 0, 0.5687], ["Rb", "4i", 0.1641, 0, 0.0943], ["Rb", "4i", 0.4953, 0, 0.7212], ["Br", "4i", 0.3358, 0, 0.1683], ["Cl", "2a", 0, 0, 0], ["Cl", "4i", 0.3291, 0, 0.6593], ["F", "2c", 0, 0, 0.5]], "relaxed_in": "r²SCAN+rVV10", "starting_structure": "a calculated one from the Alexandria database"}, "ground_state": {"method": "r²SCAN+rVV10", "program": "dft", "energy_above_hull_meV_per_atom": 48, "magnetic_order": "none"}, "notes_on_the_results": {"notes": ["Without the coupling, neither edge is a threefold level that lies clear of the other bands, so no split-off energy is given."]}, "run_times": {"this_property": ["r²SCAN single point, 2 runs (12 atoms): 6 s (25 k-points) and 14 s (96 k-points) on 4 vCPUs (AMD EPYC).", "r²SCAN single point with band energies (12 atoms, 25 k-points, bands at 62 k-points): 11 s on 16 vCPUs (Intel Xeon).", "r²SCAN single point with band energies (12 atoms, 25 k-points, bands at 5 k-points): 13 s on 4 vCPUs (Intel Xeon).", "r²SCAN+SOC single point with band energies (12 atoms, 25 k-points, with a search for the band edges over many further k-points): 18 s on 16 vCPUs (Intel Xeon).", "Together these used 9.9 vCPU-minutes."]}}